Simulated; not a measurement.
{"formula": "Gd(SeO4)F", "space_group": "Pnma", "property": "altermagnetism and spin splitting", "method": {"name": "r²SCAN", "program": "dft", "known_error": "Its classing of a given order agreed with a second analysis for all 137 antiferromagnets in our tests, and r²SCAN overstated the largest splitting by 40% in the one metal that we set against photoemission (Yang et al., arXiv:2405.12575)."}, "notes": ["These values belong to the calculated collinear order, which may well not be the real one, and another order would have others.", "The remaining notes are on the crystal's structure and ground state.", "The gap in r²SCAN is typically 20 to 30% too narrow, by our tests.", "r²SCAN can choose the wrong magnetic order, or give one to a crystal that really has none."], "caution": "Some of these results are doubtful; see the notes after them.", "structure": {"cell": {"a": 8.549, "b": 7.224, "c": 6.718}, "sites": [["Gd", "4c", 0.045, 0.25, 0.1524], ["Se", "4c", 0.4016, 0.25, 0.8137], ["O", "4c", 0.0264, 0.25, 0.5034], ["O", "4c", 0.2208, 0.25, 0.8851], ["O", "8d", 0.0665, 0.574, 0.1607], ["F", "4c", 0.2885, 0.25, 0.2886]], "relaxed_in": "r²SCAN", "starting_structure": "a guess, made by putting other elements into another crystal's structure, and relaxing or resizing it with learned potentials"}, "values": {"is_altermagnet": true, "largest_spin_moment_within_a_sphere_μB": 6.85, "wave_type": "d", "mean_splitting_in_the_top_1_eV_of_filled_states_eV": 0.01, "mean_splitting_in_the_bottom_1_eV_of_empty_states_eV": 0.004, "largest_splitting_in_those_filled_states_eV": 0.085, "is_clearly_below_other_sorts_of_order": false, "best_other_order_less_best_altermagnet_meV_per_magnetic_atom": 0.0}, "ground_state": {"method": "r²SCAN", "program": "dft", "energy_above_hull_meV_per_atom": 0, "magnetic_order": "antiferromagnetic", "kind_of_order_is_decided_in_this_method": false}, "notes_on_the_results": {"notes": ["In the calculated order, spins are parallel out to 4.22 Å, and opposed in all of the Gd–Gd pairs at 4.47 Å and in none at 5.95 Å. The real crystal's pattern can be another.", "It is an altermagnet, of d-wave type. No translation or inversion takes one spin's atoms to the other's, but a twofold screw rotation does. So the two spins' bands are split, with a sign that changes across two surfaces through Γ. Of the orders that were searched, the best that isn't an altermagnet lies within 0.5 meV per Gd of it, which is too close to rank. That compares the best order of each sort on the structure and k-points of the search's rougher runs, and so leaves out what each gains by relaxing. An order that alternates from cell to cell is no altermagnet. For each of the 7 distinct ways to double the cell, the one that is most like this order was also run, with no atom moved from this order's own relaxed structure. The lowest of those, which alternates across the (010) planes, lies within 0.5 meV per Gd of it, which is too close to rank. The energy that is given for the best other order counts the lowest of the doubled cells too.", "The splittings leave out spin–orbit coupling, and are between each band and the same band of the other spin at its k-point. A mean splitting is over a mesh of 251 k-points that is skewed to keep off the planes where symmetry allows no splitting. The largest splitting found in the top 1 eV of the filled states is 0.085 eV, between −0.62 and −0.53 eV from the valence top, at a point near k = (0.39, 0.23, 0.25). Bands are paired in order of energy, which understates a splitting where they cross. Here k is in the reciprocal axes of the conventional cell.", "The remaining notes are on the crystal's structure and ground state.", "The magnetic order is undecided, since the lowest states are too close to rank with confidence."]}, "run_times": {"this_property": ["r²SCAN single point with band energies (28 atoms, 96 k-points, bands at 125 k-points, spin-polarised): 2.0 min on 16 vCPUs (Intel Xeon).", "r²SCAN single point, 8 runs (spin-polarised): from 28 s to 1.7 min (both of those: 56 atoms, 32 k-points) on 16 vCPUs (Intel Xeon), summing to 6.9 min.", "Together these used 2.4 vCPU-hours."]}}